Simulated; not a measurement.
{"formula": "YP3O9", "space_group": "C222_1", "property": "effective masses", "method": {"name": "r²SCAN without spin–orbit coupling or phonons, as the bare bands' conductivity masses, averaged over each edge's carriers at 300 K", "program": "The DFT code and BoltzTraP2 26.3.1", "known_error": "We have no test on bands as narrow as its holes', whose masses depend strongly on the functional, and whose real carriers often hop as small polarons, while in our tests the electrons' masses of 12 semiconductors were 8% off HSE06's."}, "notes": ["A carrier's mass is the harmonic mean over directions.", "The distance to the next band is the least at one k-point, among the states within 0.1 eV of the edge.", "Values are capped at 50 mₑ. A heavier mass is only rough, and the interpolation's noise can make it far too light.", "Coordinates of k are in the reciprocal axes of the conventional cell.", "The remaining notes are on the crystal's structure and ground state.", "The gap in r²SCAN is typically 20 to 30% too narrow, by our tests."], "values": {"electron_mass_mₑ": 0.55, "electron_masses_by_direction_mₑ": {"along c": 0.51, "along a": 0.55, "along b": 0.59}, "electron_density_of_states_mass_mₑ": 0.54, "effective_density_of_conduction_states_at_300_K_per_cm3": 1e+19, "conduction_bottom_at": "Γ", "distance_to_the_next_conduction_band_eV": 0.42, "hole_mass_mₑ": 3.4, "hole_masses_by_direction_mₑ": {"along b": 1.8, "along a": 3.1, "along c": "over 50"}, "hole_density_of_states_mass_mₑ": 8.1, "effective_density_of_valence_states_at_300_K_per_cm3": 5.8e+20, "valence_top_at": "zone-boundary point k = (0, 0, 0.5)", "distance_to_the_next_valence_band_eV": 0.0}, "structure": {"cell": {"a": 8.402, "b": 10.953, "c": 7.153}, "sites": [["Y", "4a", 0.1237, 0, 0], ["P", "4a", 0.7495, 0, 0], ["P", "8c", 0.0136, 0.3229, 0.457], ["O", "4b", 0, 0.3748, 0.25], ["O", "8c", 0.0163, 0.19, 0.0358], ["O", "8c", 0.1368, 0.3896, 0.9502], ["O", "8c", 0.1516, 0.0213, 0.6723], ["O", "8c", 0.1623, 0.3726, 0.5385]], "relaxed_in": "r²SCAN", "starting_structure": "a calculated one from the Alexandria database"}, "ground_state": {"method": "r²SCAN", "program": "dft", "energy_above_hull_meV_per_atom": 11, "magnetic_order": "none"}, "notes_on_the_results": {"notes": ["The valence band comes within 0.02 eV of its top at Γ too.", "Holes, whose edge lies at the zone-boundary point k = (0, 0, 0.5): 1.82 mₑ along b, 3.06 along a and 150 along c, with a harmonic mean of 3.40. Their band comes within 0.02 eV of that edge at Γ, where the gap counts as direct. Their density-of-states mass, with all bands and valleys, is 8.08 mₑ. Two bands meet at the edge, to within 5 meV.", "The remaining notes are on the crystal's structure and ground state.", "The crystal lies 11 meV per atom above another structure of this formula, a measured one (COD 1533452) in space group P2_1/m."]}, "run_times": {"this_property": ["r²SCAN single point with band energies, 5 runs (26 atoms, 32 k-points): from 12 s (bands at 36 k-points) to 39 s (bands at 320 k-points) on 16 vCPUs (AMD EPYC), summing to 2.5 min.", "r²SCAN single point with band energies (26 atoms, 32 k-points, bands at 1 k-point): 15 s on 4 vCPUs (AMD EPYC).", "BoltzTraP2, band interpolation and Boltzmann transport (26 atoms, 7 bands, 396 irreducible k-points): 5 s on 4 vCPUs (AMD EPYC).", "Together these used 41 vCPU-minutes."]}}